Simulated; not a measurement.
{"formula": "RuIn3", "space_group": "P4_2/mnm", "property": "surface energy and band edges", "of": {"face": "(1 0 0)", "terminations": ["2 In, with RuIn2 at 1.09 Å beneath it as cut", "RuIn2, with RuIn2 at 1.33 Å beneath it as cut"]}, "method": {"name": "r²SCAN on a slab, with HSE06 for the band edges that are marked so", "program": "dft", "known_error": "In our tests on ten faces, ionisation energies were on average 0.4 eV off in HSE06 and 0.8 in r²SCAN, and up to 1.1 and 1.7 too low (MgO), and seven faces' affinities 0.3 and 0.4 eV off on average, and up to 0.9 and 1.2; the surface energy is untested."}, "notes": ["The band edges given are the crystal's own.", "The surface stress is rough: in our test on one face of a metal, it went from 0.8 to 1.9 N/m with the mesh and the thickness.", "The cut breaks 19.5 In–In (3.08 to 3.28 Å), 11.7 Ru–In (2.65 to 2.78 Å) and 2.0 Ru–Ru (3.10 Å) bonds per nm², for the two new faces together.", "The slab's two sides differ, so its energy and stress are their means, and any pair of numbers is in the order of the terminations.", "The slab is bare and stoichiometric. A learned potential (PET-OMat) chose its cut and starting positions, from which r²SCAN relaxed it, with its middle held. A reconstruction may have been missed.", "The remaining notes are on the crystal's structure and ground state.", "In an intermetallic compound, boride, carbide or silicide of a transition metal, the gap in r²SCAN can be too wide as well as too narrow."], "caution": "Some of these results are doubtful; see the notes after them.", "values": {"mean_surface_energy_J_per_m2": 1.31, "ionisation_energy_eV": [4.5, 4.29], "electron_affinity_eV": [4.11, 3.9], "ionisation_energy_hse06_eV": [4.5, 4.27], "electron_affinity_hse06_eV": [3.94, 3.71], "work_function_eV": [4.4, 4.2], "mean_tensile_surface_stress_averaged_over_directions_N_per_m": 1.1, "outer_atoms_move_out_from_slab_middle_A": [{"In": 0.22}, {"Ru": -0.11, "In": -0.03}]}, "structure": {"cell": {"a": 7.022, "c": 7.297}, "sites": [["Ru", "4f", 0.156, 0.156, 0], ["In", "4c", 0, 0.5, 0], ["In", "8j", 0.3448, 0.3448, 0.2636]], "relaxed_in": "r²SCAN", "starting_structure": "a calculated one from the Materials Project", "slab": {"atoms": 48, "thickness_A": 21.1, "surface_cell": {"a": 7.02, "b": 7.3, "gamma": 90.0}}}, "ground_state": {"method": "r²SCAN", "program": "dft", "energy_above_hull_meV_per_atom": 0, "magnetic_order": "none"}, "notes_on_the_results": {"notes": ["The slab has no gap, because its faces have states of their own or charge passes between them. Moments or a larger reconstruction could open a gap and lower the energy.", "The band edges in HSE06 rest on its gap for the crystal, of 0.56 eV. In our tests on eight semiconductors of Ru or Ir, HSE06's gaps were 0.3 eV wider than measured on average, and r²SCAN's were the nearer in six.", "HSE06 was run on a mesh that is coarse for a slab with no gap, so its band edges are less sure.", "Another cut of this face gives 1.25 J/m².", "The remaining notes are on the crystal's structure and ground state.", "The crystal's relaxation began in space group P-4n2 with 16 atoms in the primitive cell, and ended within 0.03 Å of the higher symmetry of space group P4_2/mnm."]}, "run_times": {"this_property": ["The learned potential PET-OMat, first guess at the structure, which DFT may not use (16 atoms): 9 s on 4 vCPUs (AMD EPYC).", "The learned potential PET-OMat, screening and relaxations of candidate slabs, 3 runs (at most 128 atoms): from 63 s (1 face) to 7.2 min (13 faces) on 16 vCPUs (AMD EPYC), summing to 9.9 min.", "r²SCAN single point, 30 runs: from 16 s (32 atoms, 40 k-points) to 8.7 min (160 atoms, 24 k-points, cell with vacuum) on 16 vCPUs, summing to 64 min.", "r²SCAN single point, 6 runs: from 18 s (16 atoms, 80 k-points) to 52 s (32 atoms, 54 k-points) on 4 vCPUs (AMD EPYC), summing to 3.0 min.", "r²SCAN relaxation in a fixed cell, 18 runs (cell with vacuum): from 35 s (32 atoms, 36 k-points, 4 steps) to 9.4 min (160 atoms, 12 k-points, 6 steps) on 16 vCPUs (AMD EPYC), summing to 50 min.", "HSE06 single point with band energies (16 atoms, 54 k-points, bands at 7 k-points): 59 s on 16 vCPUs (AMD EPYC).", "r²SCAN single point with band energies (16 atoms, 54 k-points, bands at 1 k-point): 13 s on 4 vCPUs (AMD EPYC).", "r²SCAN single point with band energies (160 atoms, 24 k-points, bands at 12 k-points, cell with vacuum): 13 min on 16 vCPUs (AMD EPYC).", "HSE06 single point, 3 runs (9 k-points, cell with vacuum): from 10 min (32 atoms) to 2.0 h (48 atoms) on 16 vCPUs (AMD EPYC), summing to 2.4 h.", "HSE06 single point (64 atoms, 6 k-points, cell with vacuum): 1.8 h on 32 vCPUs (AMD EPYC).", "HSE06 single point, unfinished (64 atoms, 6 k-points, cell with vacuum): 5.0 h on 32 vCPUs (Intel Xeon).", "Together these used 294 vCPU-hours.", "These runs were for 6 cuts of its faces together."]}}